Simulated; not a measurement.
{"formula": "SrCa2Ti2O7", "space_group": "I4/mmm", "property": "large polarons", "method": {"name": "r²SCAN, by Fröhlich's model and Feynman's solution of it, from the band masses, the Born charges and the vibrations at Γ", "program": "dft", "known_error": "In our tests on six simple semiconductors and halides, the electrons' coupling lay within 20% of the value that follows from measurements in five (listed by Devreese, arXiv:cond-mat/0004497) and was half of it in CuCl (whose measured phonon we took from memory), and holes, edges of d or f bands and compounds of Pb, Bi or Po weren't tested."}, "notes": ["Masses are in electron masses, at the polar phonons' energy from each band edge, and α is the Fröhlich coupling. The model leaves out short-range forces, which can trap a carrier whatever its α.", "Here k is in the reciprocal vectors of the cell that is given.", "The remaining notes are on the crystal's structure and ground state.", "The gap in r²SCAN is typically 20 to 30% too narrow, by our tests."], "caution": "Some of these results are doubtful; see the notes after them.", "structure": {"cell": {"a": 3.869, "c": 19.597}, "sites": [["Sr", "2a", 0, 0, 0], ["Ca", "4e", 0, 0, 0.1854], ["Ti", "4e", 0, 0, 0.3975], ["O", "2b", 0, 0, 0.5], ["O", "4e", 0, 0, 0.2998], ["O", "8g", 0, 0.5, 0.1013]], "relaxed_in": "r²SCAN", "starting_structure": "a calculated one, made by putting other elements into a structure from the Materials Project or the Crystallography Open Database and relaxing it with the learned potential PET-OMat"}, "values": {"electron_frohlich_coupling": 2.66, "electron_polaron_binding_meV": 206, "electron_polaron_mass_m_e": 1.6, "hole_frohlich_coupling": 3.38, "hole_polaron_binding_meV": 268, "hole_polaron_mass_m_e": 4.0, "mean_longitudinal_polar_phonon_meV": 75}, "ground_state": {"method": "r²SCAN", "program": "dft", "energy_above_hull_meV_per_atom": 21, "magnetic_order": "none"}, "notes_on_the_results": {"notes": ["ε∞ is 4.94 and ε₀ is too large to be sure of, and 1/ε∞ − 1/ε₀, as a mean over directions, is 0.197. The longitudinal polar modes that screen most lie between 57 and 98 meV.", "Electrons, at Γ: the conductivity mass is 0.67, and α uses ⟨√m⟩² = 0.96. Summed over the polar modes, α is 2.66, and with a mean phonon of 75 meV the length √(ħ/2mω) is 7.3 Å. The polaron is bound by 206 meV, and its mass is 1.6. With the band's anisotropy, the coupling adds to the polaron's mass, to first order, as α = 3.80 would in a round band. By direction and band, the masses run from about 0.43 to 57 or more, so one mass stands for them only roughly.", "Holes, at the zone-boundary point k = (0.5, 0.5, 0): the conductivity mass is 1.7, and α uses ⟨√m⟩² = 1.5. Summed over the polar modes, α is 3.38, and with a mean phonon of 76 meV the length √(ħ/2mω) is 5.7 Å. The polaron is bound by 268 meV, and its mass is 4.0. With the band's anisotropy, the coupling adds to the polaron's mass, to first order, as α = 3.86 would in a round band. By direction and band, the masses run from about 0.93 to 3.9 or more, so one mass stands for them only roughly. So heavy a carrier, with so short a length, may really be a small polaron, which this model doesn't describe.", "Each band within 0.12 eV of an edge is calculated out to 0.4 Å⁻¹ from it, and interpolated smoothly between the calculated directions. The conductivity mass is from the carriers' mean squared speed in those bands, by Boltzmann's weights. Their kT is set to two fifths of the phonons' energy, so that a parabolic band's current would be carried at that energy.", "For the coupling and the range of masses, a band is taken as a parabola in each direction, which understates α and the polaron's mass where it flattens further out. Where it doesn't reach the phonons' energy, the parabola is fitted where it comes nearest to that, and is rough. In the coupling, a split-off band counts by its Boltzmann factor at 300 K, or is left out if it's over 0.04 eV away and flat in some direction. A polaron's mass is the conductivity mass times the factor that Feynman's whole solution gives for the ellipsoid that best fits its band."]}, "run_times": {"this_property": ["r²SCAN DFPT Γ-point phonons, permittivity and Born charges with their ground state (12 atoms, 100 k-points, further k-points of its own for the field's response): 21 s on 16 vCPUs (AMD EPYC).", "r²SCAN single point with band energies, 2 runs (12 atoms, 72 k-points): 9 s (bands at 49 k-points) and 11 s (bands at 42 k-points) on 4 vCPUs (AMD EPYC).", "r²SCAN single point with band energies (12 atoms, 72 k-points, bands at 338 k-points): 42 s on 4 vCPUs (Intel Xeon).", "Together these used 9.7 vCPU-minutes."]}}